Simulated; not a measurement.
{"formula": "C6H18Cl2O6P2Pd", "space_group": "Cc", "property": "orbital make-up of the electronic states", "method": {"name": "r²SCAN+rVV10, with Löwdin's projections of the states", "program": "our DFT code", "known_error": "In our tests on 61 crystals, our DFT code and VASP agreed within 0.05 eV on a centre and 1 point on a share nine times in ten, but another choice of orbitals often changes a share by 10 to 60% of itself, and typically moves a centre by 0.1 eV, or by 0.3 for an early metal's d and 0.7 for a metal's p."}, "notes": ["Our DFT code projects the states on free atoms' orbitals, made orthogonal by Löwdin's method, and our own script averages over energy, so counts and shares are approximate.", "A shell's centre is the mean energy of the middle 80% of its filled states, over all its element's atoms, and its marks are the means around their 10% and 90% points. Its count includes its share of the bonds, so a formally empty shell has one too.", "What a shell has below the lowest energy that is counted, as in the 2s bands of N, O and F, is left out, so its count can be short.", "Energies are from the valence-band top, and states are counted down to −12 eV. A shell may have gaps between its marks, so its centre is a mean and needn't be a level. Weight in a distant band can pull a mark far out, and the centre too.", "The shares of the highest filled and the lowest empty state are means over any states that are degenerate with them. Those within 0.3 eV can differ, since a flatter band nearby can outweigh that state.", "The rest of the states lies in shells that aren't named, such as most elements' outer s, or in no orbital, as between the atoms. Most metals' empty p shells aren't projected on, so their neighbours' counts and shares take in part of that weight.", "The remaining notes are on the crystal's structure and ground state.", "In a crystal of molecules, the gap in r²SCAN+rVV10 was typically 35 to 45% narrower than by G₀W₀ in our tests."], "structure": {"cell": {"a": 6.647, "b": 16.565, "c": 13.106, "beta": 98.63}, "sites": [["Pd", "4a", 0.0029, 0.1072, 0.0045], ["H", "4a", 0.0401, 0.2643, 0.8569], ["H", "4a", 0.053, 0.2398, 0.7252], ["H", "4a", -0.0069, 0.3219, 0.528], ["H", "4a", 0.1384, 0.233, 0.567], ["H", "4a", 0.1698, 0.4859, 0.112], ["H", "4a", 0.1722, 0.3962, 0.7643], ["H", "4a", 0.2032, 0.3789, 0.1116], ["H", "4a", 0.2965, 0.0712, 0.3477], ["H", "4a", 0.2846, 0.1361, 0.8422], ["H", "4a", 0.3319, 0.064, 0.7467], ["H", "4a", 0.3522, 0.1977, 0.2551], ["H", "4a", 0.3958, 0.0149, 0.461], ["H", "4a", 0.4136, 0.3516, 0.8153], ["H", "4a", 0.4151, 0.1224, 0.4613], ["H", "4a", 0.3854, 0.4039, 0.6959], ["H", "4a", 0.4198, 0.4429, 0.1384], ["H", "4a", 0.4007, 0.2745, 0.9834], ["H", "4a", 0.4196, 0.1654, 0.7392], ["C", "4a", 0.0366, 0.2618, 0.5049], ["C", "4a", 0.2677, 0.4366, 0.0944], ["C", "4a", 0.323, 0.0709, 0.4321], ["C", "4a", 0.3372, 0.4018, 0.7715], ["C", "4a", 0.3907, 0.1166, 0.791], ["C", "4a", 0.4517, 0.2481, 0.2813], ["P", "4a", 0.2524, 0.3453, 0.3889], ["P", "4a", 0.4543, 0.4825, 0.9423], ["O", "4a", 0.0791, 0.4088, 0.3541], ["O", "4a", 0.1322, 0.0807, 0.471], ["O", "4a", 0.14, 0.2653, 0.4152], ["O", "4a", 0.2754, 0.4365, 0.9842], ["O", "4a", 0.3287, 0.3198, 0.2851], ["O", "4a", 0.3965, 0.4783, 0.8213], ["Cl", "4a", 0.0445, 0.2381, 0.0765], ["Cl", "4a", 0.2806, 0.0623, 0.127]], "relaxed_in": "r²SCAN+rVV10", "starting_structure": "a measured one from the Crystallography Open Database"}, "values": {"filled_shells": {"Pd 4d": {"electrons_per_atom": 9.0, "centre_eV": -1.82, "lower_mark_eV": -4.2, "upper_mark_eV": -0.2}, "H 1s": {"electrons_per_atom": 0.7, "centre_eV": -4.79, "lower_mark_eV": -9.9, "upper_mark_eV": -1.8}, "C 2p": {"electrons_per_atom": 3.0, "centre_eV": -4.87, "lower_mark_eV": -7.3, "upper_mark_eV": -2.1}, "P 3p": {"electrons_per_atom": 1.6, "centre_eV": -5.36, "lower_mark_eV": -8.0, "upper_mark_eV": -1.3}, "O 2p": {"electrons_per_atom": 4.5, "centre_eV": -4.03, "lower_mark_eV": -7.7, "upper_mark_eV": -1.3}, "Cl 3p": {"electrons_per_atom": 5.6, "centre_eV": -0.86, "lower_mark_eV": -2.9, "upper_mark_eV": 0.0}}, "shares_within_0.3_eV_of_the_valence_band_top_percent": {"Cl 3p": 71, "Pd 4d": 16, "O 2p": 5, "C 2p": 2, "P 3p": 2, "H 1s": 1, "the rest": 4}, "shares_within_0.3_eV_of_the_conduction_band_bottom_percent": {"Pd 4d": 29, "Cl 3p": 18, "P 3p": 14, "O 2p": 9, "C 2p": 4, "H 1s": 2, "the rest": 25}, "shares_of_the_highest_filled_state_percent": {"Cl 3p": 83, "O 2p": 6, "Pd 4d": 5, "C 2p": 3, "P 3p": 1, "the rest": 2}, "shares_of_the_lowest_empty_state_percent": {"Pd 4d": 29, "Cl 3p": 18, "P 3p": 13, "O 2p": 8, "C 2p": 4, "H 1s": 2, "the rest": 26}}, "ground_state": {"method": "r²SCAN+rVV10", "program": "our DFT code", "energy_above_hull_meV_per_atom": 162, "magnetic_order": "none"}, "notes_on_the_results": {"notes": ["The remaining notes are on the crystal's structure and ground state.", "Its volume ends 6% smaller than in the measured structure from which it began. The calculation leaves out thermal and zero-point expansion."]}, "run_times": {"this_property": ["Our DFT code, r²SCAN+rVV10 single point with density of states (70 atoms, 48 k-points, 405-point k-mesh for the density of states): 9.6 min on 16 vCPUs (Intel Xeon)."]}}